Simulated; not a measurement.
{"material": "Fm-3m YH₂(110) on Pm-3m SrMg(110)", "family": "joints between two conductors", "design": {"substrate": "SrMg", "film": "YH2", "fit": 1}, "method": "One abrupt interface between two stoichiometric slabs in vacuum, at 0 K, with the film strained to the substrate. Indices are on the axes of each space group's standard setting. Each crystal was relaxed beforehand in r²SCAN+rVV10 in VASP. The learned potential PET-MAD ranked its faces and endings, and with D3 chose the arrangement, and but for magnetic metals and some other magnets set the film's thinning and inner displacements and each slab's far face, which DFT holds as they are. r²SCAN+rVV10 in our DFT code (PAW, 480 eV, dipole correction) relaxed up to 6 Å on each side of the interface, and the same atoms of each slab alone, for up to three pairs of endings. The values are those of the pair with the highest work of separation less the cost of its two cuts, which is the potential's less what the bare slabs gain in DFT.", "check_against_measurements": {"summary": "The works were compared with published values for 30 pairs. The 6 pairs of solid elements, whose values rest on estimated surface energies, were 0.27 J/m² off (root mean square), but the 24 of a metal on a carbide, nitride or boride, mostly measured as liquid drops and then raised by 28% (the median by which the solid metals' calculated surface energies exceed their liquids' measured surface tensions), were 1.3 J/m² too high on average, and their differences hardly beat predicting none (1.15 against 1.26 J/m²). The work functions of 41 faces, nearly all of elements, were 0.31 eV off, and 0.11 eV too low on average. Works between other compounds, and the distance, are unchecked. About a fifth of the library was added after this comparison: most of its magnets, ordered alloys and semimetals, every crystal of over 24 atoms, and those with Pr, Nd or a noble gas.", "properties": {"work of separation": {"bar": "missed, with an error in a change of 1.18 J/m², against a bar of 0.45 and 1.44 for predicting no change", "least_change_taken_as_resolved": "1.45 J/m²"}, "contact potential": {"bar": "missed, with an error in a change of 0.41 eV, against a bar of 0.30 and 0.82 for predicting no change", "least_change_taken_as_resolved": "0.45 eV"}}}, "warnings": ["Nothing tests how far the two crystals would react in time, or whether this interface could be grown. Other faces, endings or oxygen contents can give very different values."], "caution": "Some of these results are doubtful; see the notes after them.", "substrate": {"formula": "SrMg", "space_group": "Pm-3m", "lattice_lengths_A": [4.179, 4.179, 4.179], "face": "(110)", "cells_in_the_ending": 1, "outer_planes_before_relaxing": "SrMg, SrMg at 3.0 Å", "on_the_relaxed_bare_face": "each element's outermost atom lies at a depth of 0.0 Å for Sr and 0.3 Å for Mg", "bare_work_function_eV": 2.96}, "film": {"formula": "YH2", "space_group": "Fm-3m", "lattice_lengths_A": [5.192, 5.192, 5.192], "face": "(110)", "cells_in_the_ending": 1, "outer_planes_before_relaxing": "YH₂, YH₂ at 1.8 Å", "on_the_relaxed_bare_face": "each element's outermost atom lies at a depth of 0.0 Å for H and 0.3 Å for Y", "note": "The lattice lengths are the unstrained crystal's, and the bare levels the strained film's.", "bare_work_function_eV": 1.74}, "fit": "4 cells of YH₂(110) on 3 of SrMg(110), with [1-10] along [1-11], in 74.1 Å² and 108 atoms; the film is strained by −1.4% and −1.4% in the plane and +0.6% along its normal", "values": {"work_of_separation_J_per_m2": 1.05, "shortest_distance_across_A": 2.03, "contact_potential_eV": -1.22}, "standard_errors": {}, "definitions": {"work_of_separation_J_per_m2": "The energy to part the interface into two relaxed slabs, with the film still strained.", "shortest_distance_across_A": "The shortest distance between an atom of the substrate and one of the film.", "contact_potential_eV": "The film's work function less the substrate's, on the bare faces that join."}, "search": ["the learned potential PET-MAD, with D3's dispersion, relaxed 32 placings, and has a work of separation of 1.27 J/m² for this one", "SrMg ends, before relaxing and in one cell of its face, in SrMg, SrMg at 3.0 Å", "YH₂ ends, before relaxing and in one cell of its face, in YH₂, YH₂ at 1.8 Å"], "other_endings": [], "bonding": "shortest distance across 2.03 Å (H–Mg, the film's atom first); contacts within 1.17 times their covalent radii and 0.7 Å of both atoms' shortest: H–Sr 2.7 per nm² at 2.49–2.50 Å, Y–Mg 1.3 per nm² at 3.26 Å, Y–Sr 1.3 per nm² at 3.47 Å", "structure": {"cell_A": [[4.179, 5.91, 0.0], [-8.358, 5.91, 0.0], [0.0, 0.0, 35.84]], "symbols": "Sr Mg Sr Mg Sr Mg Sr Mg Sr Mg Sr Mg Sr Mg Sr Mg Sr Mg Sr Mg Sr Mg Sr Mg Y H H Y H H Y H H Y H H Y H H Y H H Y H H Y H H Y H H Y H H Y H H Y H H Y H H Y H H Y H H Y H H Y H H Y H H Y H H Y H H Y H H Y H H Y H H Y H H Y H H Y H H Y H H Y H H", "substrate_atoms": 24, "positions_from_the_learned_potential_A": [[-4.18, 8.86, 6.51], [-2.09, 5.9, 6.71], [-4.18, 5.91, 9.51], [-2.09, 8.87, 9.41], [-4.11, 8.76, 12.58], [-2.23, 5.67, 12.38], [-3.95, 5.87, 15.83], [-1.82, 8.87, 16.43], [0.0, 2.95, 6.51], [-6.27, 5.9, 6.71], [-4.18, 11.82, 9.51], [-6.27, 8.87, 9.41], [0.22, 3.0, 12.45], [-6.31, 5.86, 12.59], [3.48, 5.57, 15.54], [0.5, 2.99, 16.57], [0.0, 8.86, 6.51], [2.09, 5.9, 6.71], [0.0, 5.91, 9.51], [-2.09, 2.96, 9.41], [-0.12, 8.85, 12.3], [2.23, 6.09, 12.31], [-0.08, 6.17, 14.85], [-2.09, 3.1, 14.9], [-2.75, 2.83, 29.01], [-0.7, 3.6, 29.33], [1.46, 2.08, 29.33], [0.38, 2.84, 27.38], [0.38, 0.62, 27.34], [-1.71, 2.1, 27.33], [-2.75, 2.83, 25.48], [-0.64, 3.56, 25.5], [1.4, 2.11, 25.5], [0.38, 2.83, 23.65], [0.39, 0.61, 23.65], [-1.71, 2.1, 23.65], [-2.75, 2.83, 21.79], [-0.66, 3.57, 21.81], [1.42, 2.11, 21.81], [0.38, 2.84, 19.95], [0.37, 0.62, 19.98], [-1.73, 2.1, 19.91], [-2.78, 2.8, 18.07], [-0.68, 3.58, 18.16], [1.46, 2.11, 18.16], [-6.93, 5.79, 29.01], [-4.87, 6.56, 29.33], [-2.72, 5.03, 29.33], [-3.8, 5.79, 27.38], [-3.8, 3.57, 27.34], [-5.89, 5.05, 27.33], [-6.93, 5.79, 25.48], [-4.82, 6.51, 25.5], [-2.77, 5.07, 25.5], [-3.8, 5.79, 23.65], [-3.79, 3.57, 23.65], [-5.89, 5.05, 23.65], [-6.93, 5.79, 21.82], [-4.82, 6.52, 21.8], [-2.77, 5.06, 21.79], [-3.79, 5.78, 19.92], [-3.78, 3.56, 19.92], [-5.87, 5.06, 20.0], [-6.89, 5.81, 18.24], [-4.84, 6.56, 18.06], [-2.79, 5.04, 18.04], [-0.66, 5.79, 29.01], [1.39, 6.56, 29.33], [3.55, 5.03, 29.33], [2.47, 5.79, 27.38], [2.47, 3.57, 27.34], [0.38, 5.05, 27.33], [-0.66, 5.79, 25.48], [1.45, 6.51, 25.5], [3.49, 5.07, 25.5], [2.47, 5.79, 23.65], [2.48, 3.57, 23.65], [0.38, 5.05, 23.65], [-0.66, 5.79, 21.81], [1.45, 6.52, 21.78], [3.49, 5.07, 21.78], [2.46, 5.8, 19.88], [2.48, 3.59, 19.96], [0.37, 5.07, 19.96], [-0.72, 5.78, 18.2], [1.35, 6.53, 18.06], [-4.77, 10.97, 18.02], [-4.84, 8.74, 29.01], [-2.79, 9.51, 29.33], [-0.63, 7.99, 29.33], [-1.71, 8.75, 27.38], [-1.71, 6.53, 27.34], [-3.8, 8.01, 27.33], [-4.84, 8.74, 25.48], [-2.73, 9.47, 25.5], [-0.68, 8.02, 25.5], [-1.71, 8.74, 23.65], [-1.7, 6.52, 23.65], [-3.8, 8.01, 23.65], [-4.84, 8.75, 21.81], [-2.74, 9.48, 21.81], [-0.67, 8.01, 21.8], [-1.7, 8.75, 19.94], [-1.72, 6.52, 19.98], [-3.81, 8.01, 19.96], [-4.83, 8.76, 18.18], [-2.76, 9.51, 18.17], [-0.68, 8.0, 18.12]], "relaxed_positions_A": [[-4.18, 8.86, 6.51], [-2.09, 5.9, 6.71], [-4.18, 5.91, 9.51], [-2.09, 8.87, 9.41], [-4.14, 8.77, 12.63], [-2.29, 5.62, 12.38], [-3.97, 5.86, 15.79], [-1.76, 8.81, 16.44], [0.0, 2.95, 6.51], [-6.27, 5.9, 6.71], [-4.18, 11.82, 9.51], [-6.27, 8.87, 9.41], [0.21, 3.01, 12.49], [-6.35, 5.86, 12.63], [3.43, 5.62, 15.54], [0.52, 3.0, 16.59], [0.0, 8.86, 6.51], [2.09, 5.9, 6.71], [0.0, 5.91, 9.51], [-2.09, 2.96, 9.41], [-0.15, 8.82, 12.34], [2.25, 6.12, 12.32], [-0.1, 6.1, 14.8], [-2.12, 3.07, 14.91], [-2.73, 2.84, 29.0], [-0.68, 3.61, 29.31], [1.48, 2.09, 29.32], [0.4, 2.84, 27.37], [0.4, 0.63, 27.32], [-1.69, 2.1, 27.32], [-2.73, 2.84, 25.47], [-0.62, 3.56, 25.48], [1.42, 2.12, 25.48], [0.4, 2.84, 23.63], [0.41, 0.62, 23.64], [-1.7, 2.11, 23.63], [-2.73, 2.83, 21.77], [-0.63, 3.57, 21.79], [1.44, 2.11, 21.8], [0.4, 2.83, 19.94], [0.4, 0.61, 19.94], [-1.7, 2.1, 19.91], [-2.76, 2.83, 18.1], [-0.66, 3.58, 18.19], [1.48, 2.11, 18.14], [-6.91, 5.8, 29.0], [-4.86, 6.57, 29.31], [-2.7, 5.04, 29.32], [-3.78, 5.8, 27.37], [-3.78, 3.58, 27.32], [-5.87, 5.06, 27.32], [-6.91, 5.8, 25.47], [-4.8, 6.52, 25.48], [-2.76, 5.08, 25.48], [-3.78, 5.79, 23.63], [-3.77, 3.57, 23.64], [-5.88, 5.06, 23.63], [-6.92, 5.8, 21.8], [-4.8, 6.52, 21.78], [-2.76, 5.07, 21.78], [-3.78, 5.79, 19.9], [-3.76, 3.57, 19.92], [-5.86, 5.06, 19.98], [-6.86, 5.79, 18.23], [-4.82, 6.57, 18.02], [-2.77, 5.06, 18.04], [-0.64, 5.8, 29.0], [1.41, 6.57, 29.31], [3.57, 5.04, 29.32], [2.49, 5.8, 27.37], [2.49, 3.58, 27.32], [0.4, 5.06, 27.32], [-0.65, 5.8, 25.47], [1.47, 6.52, 25.48], [3.51, 5.08, 25.48], [2.49, 5.79, 23.63], [2.5, 3.57, 23.64], [0.39, 5.06, 23.63], [-0.64, 5.79, 21.8], [1.47, 6.51, 21.76], [3.5, 5.08, 21.77], [2.48, 5.8, 19.85], [2.51, 3.58, 19.92], [0.39, 5.06, 19.95], [-0.68, 5.78, 18.21], [1.38, 6.55, 18.04], [-4.74, 10.99, 17.98], [-4.82, 8.75, 29.0], [-2.77, 9.52, 29.31], [-0.61, 8.0, 29.32], [-1.69, 8.75, 27.37], [-1.69, 6.54, 27.32], [-3.78, 8.01, 27.32], [-4.82, 8.75, 25.47], [-2.71, 9.48, 25.48], [-0.67, 8.03, 25.48], [-1.69, 8.75, 23.63], [-1.68, 6.53, 23.64], [-3.79, 8.02, 23.63], [-4.83, 8.76, 21.78], [-2.72, 9.48, 21.79], [-0.65, 8.02, 21.79], [-1.68, 8.75, 19.92], [-1.69, 6.53, 19.96], [-3.79, 8.02, 19.93], [-4.8, 8.78, 18.15], [-2.74, 9.51, 18.18], [-0.65, 7.99, 18.15]], "largest_force_eV_per_A": 0.033}, "notes_on_the_results": {"warnings": ["The joined cell has rearranged, moving an atom of Mg in SrMg by 2.0 Å, and another search could end elsewhere."]}, "run_times": ["structure search with the learned potential PET-MAD and D3 (108 atoms): 125 s on 16 vCPUs (AMD EPYC).", "r²SCAN+rVV10 relaxation of a slab in our DFT code, 2 runs (24 to 108 atoms): 69 to 398 s each on 16 vCPUs (Intel Xeon).", "r²SCAN+rVV10 single point of a slab in our DFT code, 2 runs (24 to 108 atoms): 131 to 458 s each on 16 vCPUs (Intel Xeon).", "r²SCAN+rVV10 relaxation of a slab in our DFT code (84 atoms): 34 s on 16 vCPUs (Intel Xeon).", "r²SCAN+rVV10 single point of a slab in our DFT code (84 atoms): 45 s on 16 vCPUs (Intel Xeon)."]}